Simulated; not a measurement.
{"formula": "BaCo(SeO4)2", "space_group": "R-3", "property": "dielectric response", "method": {"name": "r²SCAN+U (U = 2.3 eV on Co) finite displacements for the vibrations and the Born charges, by forces and Berry phases, and HSE06 perturbation theory for the electronic permittivity, at 0 K, in its magnetic order", "program": "dft", "known_error": "In our tests of this method on magnetic insulators in which HSE06 gave a value, most of them with a U, the electronic permittivity was typically 5% from the measured one (12 crystals, whose mean errors reached 10%), and the static one typically 7% (15, many measured at room temperature, whose mean errors reached 21%)."}, "notes": ["Perturbation theory here doesn't take r²SCAN with spin, so the electronic permittivity is HSE06's, on the same structure.", "The indices and the reflectance, at normal incidence, hold well below the gap and above the vibrations, and the polarisability is by Clausius and Mossotti's relation. A single permittivity is a mean over directions, and the single index and the reflectance follow from the mean electronic permittivity. The principal indices are listed lowest first, and the birefringence is their spread.", "Tensors have x along a and y in the plane of a and b, and a Born tensor is that of the atom at its site's listed position, with a row for each direction of the field. An element's sites are numbered in the structure's order.", "The listed frequencies are harmonic, at Γ and transverse, with each degenerate set given once. Stability away from Γ wasn't calculated.", "The remaining notes are on the crystal's structure and ground state.", "In our tests on oxides, the gap in r²SCAN with a U missed measured ones by 0.5 eV on average, and was about as often too wide as too narrow.", "r²SCAN+U can choose the wrong magnetic order, or give one to a crystal that really has none."], "caution": "The crystal's structure or ground state is in some doubt; see the notes after the results.", "structure": {"cell": {"a": 5.044, "c": 22.471}, "sites": [["Ba", "3a", 0, 0, 0], ["Co", "3b", 0, 0, 0.5], ["Se", "6c", 0, 0, 0.2415], ["O", "6c", 0, 0, 0.315], ["O", "18f", 0.0143, 0.3562, 0.8881]], "relaxed_in": "r²SCAN+U (U = 2.3 eV on Co)", "starting_structure": "a calculated one from the Alexandria database"}, "values": {"static_permittivity": 8.39, "electronic_permittivity": 3.09, "ionic_permittivity": 5.29, "refractive_index": 1.76, "principal_refractive_indices": [1.725, 1.776, 1.776], "birefringence": 0.05, "reflectance_below_the_gap": 0.076, "electronic_polarisability_Å3_per_formula_unit": 16.2, "static_permittivity_tensor": [[8.25, 0, 0], [0, 8.25, 0], [0, 0, 8.65]], "electronic_permittivity_tensor": [[3.15, 0, 0], [0, 3.15, 0], [0, 0, 2.98]], "born_charges_e": [{"site": "Ba", "mean": 2.71, "tensor": [[2.79, 0.08, 0], [-0.08, 2.79, 0], [0, 0, 2.57]]}, {"site": "Co", "mean": 2.47, "tensor": [[2.47, -0.48, 0], [0.48, 2.47, 0], [0, 0, 2.47]]}, {"site": "Se", "mean": 3.43, "tensor": [[3.48, 0.3, 0], [-0.3, 3.48, 0], [0, 0, 3.34]]}, {"site": "O1", "mean": -1.54, "tensor": [[-1.33, -0.05, 0], [0.05, -1.33, 0], [0, 0, -1.97]]}, {"site": "O2", "mean": -1.49, "tensor": [[-1.56, -0.45, -0.41], [-0.42, -1.62, -0.17], [-0.4, -0.17, -1.3]]}], "infrared_active_frequencies_cm-1": [87, 95, 127, 186, 219, 282, 342, 396, 443, 819, 839, 842], "permittivity_that_each_adds": [1.34, 1.24, 0.45, 0.17, 0.79, 0.01, 0.13, 0.33, 0.4, 0.05, 0.08, 0.28], "other_optical_frequencies_cm-1": [123, 146, 192, 286, 363, 433, 438, 826, 831, 885], "highest_polar_longitudinal_frequency_cm-1": 902}, "ground_state": {"method": "r²SCAN+U", "program": "dft", "energy_above_hull_meV_per_atom": 23, "magnetic_order": "ferromagnetic", "kind_of_order_is_decided_in_this_method": false}, "notes_on_the_results": {"notes": ["Of the 5.29 that the ions add to the mean permittivity, 1.34 comes from the vibration at 87 cm⁻¹ (kinetic energy 65% Ba, 16% O and 10% Se), 1.24 from that at 95 cm⁻¹ (70% Ba, 15% Se and 15% O) and 0.79 from that at 219 cm⁻¹ (70% Co and 20% O). The polar vibrations' mean frequency, weighted by what each adds and taken over inverse squares, is 119 cm⁻¹.", "The lowest optical vibration's kinetic energy is 65% Ba, 16% O and 10% Se, and the highest one's 78% O and 22% Se.", "The structure's symmetry forbids piezoelectricity.", "For comparison, the crystal was relaxed again and calculated wholly in PBEsol, with a U of 3.32 eV on Co. Its volume there is 1.5% smaller. Its gap on the k-mesh is then 2.70 eV. That gives a mean electronic permittivity of 3.60 and a static one of 9.73, with the lowest vibration at 82 cm⁻¹. That relaxation, and any run in PBEsol with phonons or Berry phases, count in this record's times, but not in its values.", "The remaining notes are on the crystal's structure and ground state.", "The magnetic order is undecided, since the lowest states are too close to rank with confidence."]}, "run_times": {"this_property": ["r²SCAN+U finite-difference Γ-point phonons with their ground state (12 atoms, 64 k-points, spin-polarised): 2.4 min on 16 vCPUs (Intel Xeon).", "r²SCAN+U single point with Berry-phase polarisation (12 atoms, 5×5×5 k-mesh, spin-polarised): 19 s on 4 vCPUs (Intel Xeon).", "r²SCAN+U single point with Berry-phase polarisation, 12 runs (12 atoms, 5×5×5 k-mesh, spin-polarised): 14 to 38 s each on 16 vCPUs, summing to 5.0 min.", "HSE06 single point (12 atoms, 25 k-points, spin-polarised): 83 s on 16 vCPUs (Intel Xeon).", "HSE06 DFPT permittivity and Born charges with their ground state (12 atoms, 25 k-points, further k-points of its own for the field's response, spin-polarised): 2.2 min on 16 vCPUs (Intel Xeon).", "PBEsol+U single point, 5 runs (12 atoms, spin-polarised): from 5 s (32 k-points, light settings) to 29 s (256 k-points) on 4 vCPUs (Intel Xeon), summing to 64 s.", "PBEsol+U search for the lowest filling of the orbitals, 2 runs (12 atoms, 25 k-points, spin-polarised, light settings): 10 to 29 s each on 4 vCPUs (Intel Xeon).", "PBEsol+U relaxation (12 atoms, 64 k-points, spin-polarised, 7 steps): 28 s on 4 vCPUs (Intel Xeon).", "PBEsol+U single point with band energies (12 atoms, 256 k-points, bands at 68 k-points, spin-polarised): 22 s on 16 vCPUs (Intel Xeon).", "PBEsol+U single point with band energies (12 atoms, 256 k-points, bands at 10 k-points, spin-polarised): 17 s on 4 vCPUs (Intel Xeon).", "PBEsol+U DFPT Γ-point phonons, permittivity and Born charges with their ground state (12 atoms, 64 k-points, further k-points of its own for the field's response, spin-polarised): 40 s on 16 vCPUs (Intel Xeon).", "Together these used 3.4 vCPU-hours."]}}